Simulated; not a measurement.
{"formula": "Sn2O3", "space_group": "R-3", "property": "Raman spectrum", "method": {"name": "harmonic modes at Γ, from force constants by displacements in r²SCAN+rVV10, and Born charges and Raman tensors by perturbation theory in r²SCAN, with Placzek's formula for a powder's areas at 532 nm and 300 K, off resonance", "program": "The DFT code, with our own scripts for the modes, their symmetries and their areas", "known_error": "In our tests on 40 insulators, half of 110 measured Raman lines were met within 1.4%, and nine in ten within 7%; the line of largest area was the one that is measured strongest in 8 of 10 crystals (whose spectra we took from memory), and no efficiency was set against a measured one."}, "notes": ["Strongest means of largest area. Widths aren't calculated, and a narrow line may stand taller.", "Only a few kinds of bond are examined in naming a mode's motion, so it may also stretch others.", "The values leave out spin–orbit coupling.", "The remaining notes are on the crystal's structure and ground state.", "The gap in r²SCAN+rVV10 is typically 20 to 30% too narrow, by our tests."], "caution": "Some of these results are doubtful; see the notes after them.", "structure": {"cell": {"a": 5.314, "c": 20.602}, "sites": [["Sn", "6c", 0, 0, 0.1072], ["Sn", "6c", 0, 0, 0.3331], ["O", "18f", 0.0009, 0.3472, 0.0541]], "relaxed_in": "r²SCAN+rVV10", "starting_structure": "a calculated one from the Open Quantum Materials Database"}, "values": {"lines_allowed_by_symmetry": 10, "strongest_line_cm-1": 117, "strongest_line_percent_of_area": 49, "strongest_line_efficiency_1e-9_per_cm_per_sr": 880, "total_efficiency_1e-9_per_cm_per_sr": 1800, "lines": [{"frequency_cm-1": 117, "symmetry": "Eg", "area_percent_of_strongest": 100, "kinetic_energy_and_motion": "Sn 97%"}, {"frequency_cm-1": 123, "symmetry": "Ag", "area_percent_of_strongest": "<1", "kinetic_energy_and_motion": "Sn 94%"}, {"frequency_cm-1": 162, "symmetry": "Ag", "area_percent_of_strongest": 52, "kinetic_energy_and_motion": "Sn 98%"}, {"frequency_cm-1": 199, "symmetry": "Eg", "area_percent_of_strongest": 4, "kinetic_energy_and_motion": "O 80%, Sn 20%"}, {"frequency_cm-1": 290, "symmetry": "Eg", "area_percent_of_strongest": 7, "kinetic_energy_and_motion": "Sn 79%, O 21%"}, {"frequency_cm-1": 341, "symmetry": "Ag", "area_percent_of_strongest": 1, "kinetic_energy_and_motion": "O 100%"}, {"frequency_cm-1": 459, "symmetry": "Eg", "area_percent_of_strongest": 3, "kinetic_energy_and_motion": "O 99%; stretches Sn–O"}, {"frequency_cm-1": 525, "symmetry": "Ag", "area_percent_of_strongest": "<1", "kinetic_energy_and_motion": "O 94%; stretches Sn–O"}, {"frequency_cm-1": 594, "symmetry": "Eg", "area_percent_of_strongest": 9, "kinetic_energy_and_motion": "O 96%; stretches Sn–O"}, {"frequency_cm-1": 653, "symmetry": "Ag", "area_percent_of_strongest": 26, "kinetic_energy_and_motion": "O 98%; stretches Sn–O"}], "optical_modes_by_where_symmetry_allows_them": {"Raman": "5Ag + 5Eg", "infrared": "4Au + 4Eu"}, "mean_electronic_permittivity": 4.37}, "ground_state": {"method": "r²SCAN+rVV10", "program": "dft", "energy_above_hull_meV_per_atom": 85, "magnetic_order": "none"}, "notes_on_the_results": {"notes": ["For the three strongest lines, the sites with at least 15% of the kinetic energy are: Sn1 (95%) in the Eg line at 117 cm⁻¹; Sn1 (98%) in the Ag line at 162 cm⁻¹; O (98%) in the Ag line at 653 cm⁻¹. An element's sites are numbered in the structure's order.", "With a least direct gap of only 2.95 eV in r²SCAN+rVV10, the Raman strengths are rough, and in our test a gap of 1.2 eV gave ZnO the wrong strongest line. They grow fast as a gap narrows, so any error in the gap shows in them, and a laser of 2.33 eV that is near the real gap, or above it, gives other strengths, by resonance.", "A separate calculation of its harmonic spectrum, by frozen waves, found no imaginary mode at its own wavevectors.", "The remaining notes are on the crystal's structure and ground state.", "Only estimates put some other structures of this formula higher, so one may still be lower. They rest partly on a stored DFT result in the DFT code's r²SCAN, shifted by a fit to the scale of the DFT code's r²SCAN+rVV10, and partly on a structure that a learned potential relaxed, and DFT didn't."]}, "run_times": {"this_property": ["r²SCAN+rVV10 finite-difference Γ-point phonons with their ground state (10 atoms, 81 k-points): 32 s on 16 vCPUs (AMD EPYC).", "r²SCAN DFPT permittivity and Born charges with their ground state (10 atoms, 81 k-points, further k-points of its own for the field's response): 30 s on 4 vCPUs (Intel Xeon Platinum 8259CL).", "r²SCAN DFPT Raman tensors and χ⁽²⁾ with their ground state (10 atoms, 5×5×5 k-mesh, further k-points of its own for the field's response): 55 s on 16 vCPUs (AMD EPYC).", "Together these used 25 vCPU-minutes."]}}